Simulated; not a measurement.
{"formula": "Bi5O7(NO3)", "space_group": "P2_1/c", "property": "refractive index and optical absorption", "method": {"name": "r²SCAN by independent particles, moved to HSE06's gap, without excitons, local fields, phonons or spin–orbit coupling", "program": "dft", "known_error": "In our tests on 54 crystals with direct gaps over 1.2 eV, it missed the refractive index measured below the gap by 3% on average, while Abbe numbers were about a quarter too high, and absorption near the edge was often only half the measured."}, "notes": ["If p, d or f levels of Bi form a band edge, spin–orbit coupling mixes them, which can brighten a weak or forbidden transition, though not one that parity forbids, and can shrink the spread between polarisations.", "The onsets share the error of HSE06's gap. In our tests on 56 compounds of Tl, Pb or Bi, HSE06 without spin–orbit coupling missed the measured gap by 0.5 eV on average, and was usually too wide.", "Coordinates of k are in the reciprocal axes of the conventional cell."], "caution": "Some of these results are doubtful; see the notes after them.", "values": {"refractive_index_at_long_wavelengths": 2.11, "electronic_permittivity": 4.43, "refractive_index_at_589_nm": 2.17, "refractive_index_at_589_nm_by_polarisation": {"at 33° from c": 2.14, "along b": 2.19, "at 52° from a": 2.2}, "birefringence_at_long_wavelengths": 0.054, "birefringence_at_589_nm": 0.062, "abbe_number": 22, "onset_of_direct_absorption_at_1_per_μm_eV": 4.0, "onset_above_band_gap_eV": 0.09, "onset_of_direct_absorption_at_10_per_μm_eV": 4.71, "direct_absorption_at_589_nm_per_μm": 0, "efficiency_of_an_ideal_solar_cell_0.5_μm_thick_by_direct_absorption_percent": 0.0}, "structure": {"cell": {"a": 8.644, "b": 23.362, "c": 5.559, "beta": 108.34}, "sites": [["Bi", "4e", 0.0013, 0.2014, 0.1984], ["Bi", "4e", 0.3018, 0.5613, 0.4132], ["Bi", "4e", 0.3476, 0.6879, 0.905], ["Bi", "4e", 0.3478, 0.189, 0.8778], ["Bi", "4e", 0.3622, 0.0615, 0.4013], ["N", "4e", 0.0035, 0.0741, 0.6867], ["O", "4e", 0.0692, 0.6105, 0.9789], ["O", "4e", 0.0685, 0.5302, 0.7821], ["O", "4e", 0.145, 0.7453, 0.6602], ["O", "4e", 0.1496, 0.083, 0.8171], ["O", "4e", 0.1596, 0.234, 0.6006], ["O", "4e", 0.2525, 0.641, 0.529], ["O", "4e", 0.3986, 0.1455, 0.5705], ["O", "4e", 0.4579, 0.5291, 0.7729], ["O", "4e", 0.4805, 0.7427, 0.7164], ["O", "4e", 0.4877, 0.5968, 0.2937]], "relaxed_in": "r²SCAN", "starting_structure": "a measured one from the Crystallography Open Database"}, "ground_state": {"method": "r²SCAN", "program": "dft", "energy_above_hull_meV_per_atom": 0, "magnetic_order": "none"}, "notes_on_the_results": {"notes": ["Every transition is moved up by 0.87 eV, which makes the least direct gap 3.98 eV, as in HSE06. The band gap in HSE06 is 3.91 eV, and without phonons nothing is absorbed between the two.", "The transition across r²SCAN's least direct gap, at the zone-boundary point k = (0.5, 0, 0), is weak: its Kane energy 2|p|²/m is 0.13 eV, as a mean over polarisations. Several states lie at each end, and the Kane energy is summed over those at one end. The first transition at that point whose mean Kane energy is 1 eV or more lies 0.92 eV higher.", "Some polarisation reaches 1 per μm at 3.98 eV, and at 4.08 eV all of them do, a spread of 0.09 eV. The first polarisation lies perpendicular to the ab plane and the last at 26° from a, 66° apart.", "Up to 11 eV, the mean ε₂, smoothed by 0.1 eV, has a peak of 7.8 at 6.4 eV.", "Spin–orbit coupling, which is left out, narrows the least direct gap by 0.15 eV, and may move the onsets by as much.", "The remaining notes are on the crystal's structure and ground state.", "Without spin–orbit coupling, a wide gap in r²SCAN of an oxide of Bi is typically within about 10% of the measured edge of absorption."]}, "run_times": {"this_property": ["HSE06 single point with band energies (64 atoms, 6 k-points, bands at 7 k-points): 60 s on 32 vCPUs (AMD EPYC).", "r²SCAN single point with independent-particle optics (64 atoms, 20 k-points, 494 bands, k·p interpolation between the k-points): 2.1 min on 16 vCPUs (AMD EPYC).", "r²SCAN single point with independent-particle optics (64 atoms, 20 k-points, 1 k-point for the optics, 106 empty bands): 74 s on 16 vCPUs (AMD EPYC).", "Together these used 85 vCPU-minutes."]}}